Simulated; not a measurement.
{"formula": "Na2MgBr4", "space_group": "Cmmm", "property": "relaxed structure and formation energy", "method": {"name": "r²SCAN+rVV10", "program": "dft", "known_error": "On compounds with a large volume per atom in our tests, it missed measured formation enthalpies by 0.06 eV per atom and volumes by 1.7% on average. Its competing phases and elements may have used any of our builds. Put on one zero, their energies agreed within 0.13 meV per atom in nine of ten, but about one magnetic run in fifty ended in another state."}, "notes": ["A learned potential took the relaxation's first steps, and DFT finished it. No distortion of lower symmetry was looked for, except any that an order of spins or orbitals brings, so the crystal may be unstable against one.", "The hull is built from a list of measured and predicted phases of these elements, in the same method. Most of those were relaxed by a learned potential and then loosely by DFT, which in a few left the potential's cell as it was.", "A label such as Br1 counts that element's sites, in the structure's order.", "The formation energy is relative to bcc Na, hcp Mg and solid Br₂.", "The gap of a halide in r²SCAN+rVV10 is typically 25 to 35% too narrow, by our tests."], "structure": {"cell": {"a": 8.37, "b": 11.615, "c": 3.979}, "sites": [["Na", "4e", 0.25, 0.25, 0], ["Mg", "2c", 0.5, 0, 0.5], ["Br", "4g", 0.2785, 0, 0], ["Br", "4j", 0, 0.2689, 0.5]], "relaxed_in": "r²SCAN+rVV10", "before_relaxation": {"source": "a calculated one, made by putting other elements into a structure from the Materials Project or the Crystallography Open Database and relaxing it with the learned potential PET-OMat", "space_group": "Cmmm", "cell": {"a": 8.631, "b": 11.965, "c": 4.045}, "sites": [["Na", "4e", 0.25, 0.25, 0], ["Mg", "2c", 0.5, 0, 0.5], ["Br", "4g", 0.2847, 0, 0], ["Br", "4j", 0, 0.2739, 0.5]]}}, "values": {"formation_energy_eV_per_atom": -1.75, "energy_above_hull_meV_per_atom": 12, "cohesive_energy_eV_per_atom": 3.18, "band_gap_eV": 4.97, "gap_is_direct": true, "least_direct_gap_eV": 4.97, "density_g_per_cm3": 3.35, "volume_Å3_per_atom": 27.63, "magnetic_order": "none", "dimensions_of_bonding": 3, "is_polar": false, "nearest_neighbours_Å": {"Mg–Br": 2.68, "Na–Br": 2.9}, "neighbours": {"Na": "6 Br (4 at 2.90 and 2 at 2.91 Å) [NaBr₆ octahedron, angles 82 to 98°]", "Mg": "6 Br (2 at 2.68 and 4 at 2.72 Å) [MgBr₆ octahedron, angles 86 to 94°]", "Br1": "2 Mg at 2.72 Å and 2 Na at 2.91 Å", "Br2": "1 Mg at 2.68 Å and 4 Na at 2.90 Å"}, "shortest_distances_of_other_pairs_Å": {"Na–Na": 3.98, "Mg–Mg": 3.98}, "lowest_mixture_of_other_formulas": [{"formula": "NaBr", "space_group": "Fm-3m", "share_of_atoms": 0.571, "formation_energy_eV_per_atom": -1.8, "structure_is_from": "the Materials Project"}, {"formula": "MgBr2", "space_group": "P-3m1", "share_of_atoms": 0.429, "formation_energy_eV_per_atom": -1.71, "structure_is_from": "the Materials Project"}], "energy_above_that_mixture_meV_per_atom": 12}, "notes_on_the_results": {"notes": ["Through its 6 Br, Na shares edges with 4 Na and 4 Mg, and corners with 6 Na (Na–Br–Na 171°). Through its 6 Br, Mg shares edges with 8 Na and 2 Mg.", "Only estimates put some other structures of this formula higher, so one may still be lower. They rest partly on a stored DFT result in the DFT code's r²SCAN, shifted by a fit to the scale of the DFT code's r²SCAN+rVV10, and partly on a structure that a learned potential relaxed, and DFT didn't. The nearest are in space groups Pbam and Pnma, and are estimated to lie about 15 and 30 meV per atom higher.", "The relaxed crystal is itself among the listed phases, one built by analogy.", "No moments survive from a start with parallel spins.", "The band gap is direct, at Γ."]}, "run_times": {"relaxation_and_ground_state": ["The learned potential PET-MAD, first guess at the structure, which DFT may not use (7 atoms): 12 s on 4 vCPUs (AMD EPYC).", "r²SCAN+rVV10 single point, 2 runs (7 atoms): 5 s (54 k-points, spin-polarised) and 9 s (224 k-points) on 4 vCPUs.", "r²SCAN+rVV10 relaxation (7 atoms, 54 k-points, 5 steps): 8 s on 4 vCPUs (Intel Xeon 6975P-C).", "r²SCAN+rVV10 single point with band energies, 2 runs (7 atoms, 54 k-points): 4 s (bands at 4 k-points) and 6 s (bands at 72 k-points) on 4 vCPUs.", "Together these used 2.9 vCPU-minutes."]}}